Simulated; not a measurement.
{"formula": "SrMnGe", "space_group": "P4/nmm", "property": "electric field gradients and quadrupole couplings", "method": {"name": "r²SCAN+rVV10", "program": "dft", "known_error": "In our tests on 74 crystals, none a known magnet or with a U, 83 quadrupole couplings lay typically 10% from the measured ones, but small ones can be far off, and in four salts with nearly degenerate d orbitals Fe's Mössbauer splittings were mostly 1.6 to 3 times too large."}, "notes": ["The gradients are for atoms at rest. Vzz is the tensor's principal value of largest size. A coupling is the size of eQVzz/h, for the isotope's tabulated quadrupole moment Q (Stone, IAEA, INDC(NDS)-0833, 2021).", "The gradients are those of the magnetic state, whose order, uneven filling of the orbitals or slight distortion can give a site a gradient or an asymmetry that the structure's symmetry forbids. Where it makes a site's atoms differ, the largest is given. An NQR line leaves out the hyperfine field of that order, which would split it.", "The remaining notes are on the crystal's structure and ground state.", "A crystal with this formula and space group has been made, but this one began from another, predicted structure, and needn't have the same arrangement of atoms.", "r²SCAN+rVV10 can choose the wrong magnetic order, or give one to a crystal that really has none."], "caution": "The crystal's structure or ground state is in some doubt; see the notes after the results.", "values": {"sites": {"Sr": {"Vzz_1e21_V_per_m2": 1.71, "asymmetry": 0.0, "isotope": "87Sr", "quadrupole_coupling_size_MHz": 12.6, "highest_NQR_line_MHz": 2.11}, "Mn": {"Vzz_1e21_V_per_m2": 1.29, "asymmetry": 0.0, "Vzz_axis": "along c", "isotope": "55Mn", "quadrupole_coupling_size_MHz": 10.3, "highest_NQR_line_MHz": 3.1}, "Ge": {"Vzz_1e21_V_per_m2": 2.65, "asymmetry": 0.0, "isotope": "73Ge", "quadrupole_coupling_size_MHz": 12.6, "highest_NQR_line_MHz": 2.09}}}, "structure": {"origin_choice": 2, "cell": {"a": 4.378, "c": 7.426}, "sites": [["Sr", "2c", 0.25, 0.25, 0.3306], ["Mn", "2a", 0.75, 0.25, 0], ["Ge", "2c", 0.25, 0.25, 0.7976]], "relaxed_in": "r²SCAN+rVV10", "starting_structure": "a guess, made by putting other elements into a structure that a learned potential had relaxed, and scaling its cell"}, "ground_state": {"method": "r²SCAN+rVV10", "program": "dft", "energy_above_hull_meV_per_atom": 0, "magnetic_order": "antiferromagnetic"}, "notes_on_the_results": {"notes": ["By Löwdin's projections, Mn's d orbitals hold 5.47 electrons, and dxy + dx²−y² − (dxz + dyz)/2 − dz² is +0.03, with z along the axis of Vzz. These counts move charge from anions to cations, so they compare only between sites with like neighbours, and to about 0.03 electron. A positive imbalance makes Vzz more positive, but uneven p orbitals, which aren't counted, often outweigh it.", "The remaining notes are on the crystal's structure and ground state.", "The crystal's relaxation moved far from the starting structure.", "The crystal's strongest bonds, judged by their lengths, formed layers before its relaxation, and now form a three-dimensional network.", "Calculated moments can open a gap as narrow as this crystal's in one that is really a metal, as r²SCAN's do in TaSe₂, though a real gap may also be wider."]}, "run_times": {"this_property": ["r²SCAN+rVV10 single point with electric field gradients, 2 runs (12 atoms, spin-polarised): 20 s (324 k-points) and 57 s (726 k-points) on 16 vCPUs (AMD EPYC).", "r²SCAN+rVV10 single point (12 atoms, 324 k-points, spin-polarised): 28 s on 16 vCPUs (AMD EPYC).", "Together these used 28 vCPU-minutes."]}}